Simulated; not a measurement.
{"formula": "Y2RuIr", "space_group": "P4/mmm", "property": "relaxed structure and formation energy", "method": {"name": "r²SCAN", "program": "our DFT code", "known_error": "On alloys and other crystals with few anions or none in our tests, it missed measured formation enthalpies by 0.05 eV per atom and volumes by 1.5% on average. Its competing phases and elements may have used any of our builds. Put on one zero, their energies agreed within 0.13 meV per atom in nine of ten, but about one magnetic run in fifty ended in another state."}, "notes": ["A learned potential took the relaxation's first steps, and DFT finished it. No distortion of lower symmetry was looked for, except any that an order of spins or orbitals brings, so the crystal may be unstable against one.", "The values with spin–orbit coupling rest on a further run, with no atom moved. All the others leave it out. In our tests on six compounds, our DFT code and VASP differed by 0.01 eV per atom on average in the coupling's effect on the formation energy.", "The hull is built from a list of measured and predicted phases of these elements, in the same method. Most of those were relaxed by a learned potential and then loosely by DFT, which in a few left the potential's cell as it was.", "In our tests the cohesive energies of 22 transition metals missed by 0.4 eV per atom on average, and a compound carries its elements' errors in proportion.", "The states at the Fermi level are averaged over about 0.1 eV.", "The formation energy is relative to hcp Y (ferromagnetic in r²SCAN, unlike the real metal; the moments lower that metal by about 40 meV per Y atom), hcp Ru and fcc Ir."], "structure": {"cell": {"a": 4.802, "c": 3.416}, "sites": [["Y", "2e", 0, 0.5, 0.5], ["Ru", "1a", 0, 0, 0], ["Ir", "1c", 0.5, 0.5, 0]], "relaxed_in": "r²SCAN", "before_relaxation": {"source": "a calculated one from the Alexandria database", "space_group": "P4/mmm", "cell": {"a": 4.844, "c": 3.411}, "sites": [["Y", "2e", 0, 0.5, 0.5], ["Ru", "1a", 0, 0, 0], ["Ir", "1c", 0.5, 0.5, 0]]}}, "values": {"formation_energy_eV_per_atom": -0.606, "energy_above_hull_meV_per_atom": 39, "cohesive_energy_eV_per_atom": 6.02, "band_gap_eV": 0.0, "states_at_fermi_level_per_eV_per_atom": 0.43, "unenhanced_sommerfeld_coefficient_mJ_per_K2_per_mol_of_atoms": 1.02, "density_g_per_cm3": 9.93, "volume_Å3_per_atom": 19.69, "magnetic_order": "none", "formation_energy_with_spin_orbit_eV_per_atom": -0.593, "band_gap_with_spin_orbit_eV": 0.0, "states_at_fermi_level_with_spin_orbit_per_eV_per_atom": 0.44, "dimensions_of_bonding": 3, "is_polar": false, "nearest_neighbours_Å": {"Y–Ir": 2.95, "Y–Ru": 2.95}, "neighbours": {"Y": "4 Ru at 2.95 Å, 4 Ir at 2.95 Å and 6 Y (4 at 3.40 and 2 at 3.42 Å)", "Ru": "8 Y at 2.95 Å, 4 Ir at 3.40 Å and 2 Ru at 3.42 Å", "Ir": "8 Y at 2.95 Å, 4 Ru at 3.40 Å and 2 Ir at 3.42 Å"}, "lowest_mixture_of_other_formulas": [{"formula": "Y5Ir3", "space_group": "P4/ncc", "share_of_atoms": 0.571, "formation_energy_eV_per_atom": -0.832, "structure_is_from": "the Materials Project"}, {"formula": "YRu2", "space_group": "P6_3/mmc", "share_of_atoms": 0.214, "formation_energy_eV_per_atom": -0.314, "structure_is_from": "the Materials Project"}, {"formula": "Y2Ru3Ir", "space_group": "P6_3/mmc", "share_of_atoms": 0.214, "formation_energy_eV_per_atom": -0.479, "structure_is_by_analogy": true}], "energy_above_that_mixture_meV_per_atom": 39}, "notes_on_the_results": {"notes": ["Another structure of this formula, one from the Materials Project in space group Fm-3m, lies 8 meV per atom below the crystal. That structure has a formation energy of −0.614 eV per atom and 19.7 Å³ per atom, and is listed with 4 atoms in its primitive cell. On its own mesh of k-points, that structure's gap is zero in r²SCAN.", "No lower state came from starting with parallel or opposed spins."]}, "run_times": {"relaxation_and_ground_state": ["The learned potential PET-MAD, first guess at the structure, which DFT may not use (4 atoms): 13 s on 4 vCPUs (Intel Xeon).", "Our DFT code, r²SCAN single point, 9 runs: from 5 s (4 atoms, 384 k-points, light settings) to 29 s (8 atoms, 192 k-points, spin-polarised, light settings) on 4 vCPUs (Intel Xeon), summing to 2.2 min.", "Our DFT code, r²SCAN relaxation (4 atoms, 448 k-points, 4 steps): 11 s on 4 vCPUs (Intel Xeon).", "Our DFT code, r²SCAN relaxation (4 atoms, 2,548 k-points, 4 steps): 9 s on 16 vCPUs (Intel Xeon).", "Our DFT code, r²SCAN single point with band energies (4 atoms, 512 k-points, bands at 250 k-points): 15 s on 4 vCPUs (Intel Xeon).", "Our DFT code, r²SCAN single point with density of states (4 atoms, 1,728 k-points): 23 s on 4 vCPUs (Intel Xeon).", "Our DFT code, r²SCAN+SOC single point with density of states (4 atoms, 1,728 k-points): 24 s on 16 vCPUs (Intel Xeon).", "Together these used 22 vCPU-minutes."]}}